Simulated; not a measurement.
{"formula": "La4AgGeO", "space_group": "Cmcm", "property": "orbital make-up of the electronic states", "method": {"name": "r²SCAN, with Löwdin's projections of the states", "program": "our DFT code", "known_error": "In our tests on 61 crystals, our DFT code and VASP agreed within 0.05 eV on a centre and 1 point on a share nine times in ten, but another choice of orbitals often changes a share by 10 to 60% of itself, and typically moves a centre by 0.1 eV, or by 0.3 for an early metal's d and 0.7 for a metal's p."}, "notes": ["Our DFT code projects the states on free atoms' orbitals, made orthogonal by Löwdin's method, and our own script averages over energy, so counts and shares are approximate.", "A shell's centre is the mean energy of the middle 80% of its filled states, over all its element's atoms, and its marks are the means around their 10% and 90% points. Its count includes its share of the bonds, so a formally empty shell has one too.", "What a shell has below the lowest energy that is counted, as in the 2s bands of N, O and F, is left out, so its count can be short.", "Energies are from the Fermi level, and states are counted down to −12 eV, or −17 for Ge 4s. A shell may have gaps between its marks, so its centre is a mean and needn't be a level. Weight in a distant band can pull a mark far out, and the centre too.", "Densities of states are of both spins, and are converged to about 5%, except beside narrow peaks and in dips. Those at the Fermi level are averaged over about 0.1 eV, so beside a steep edge they take in its tail.", "The rest of the states lies in shells that aren't named, such as most elements' outer s, or in no orbital, as between the atoms. Most metals' empty p shells aren't projected on, so their neighbours' counts and shares take in part of that weight.", "The d shell of La is wide enough to take in part of the neighbours' states, so its weight in the filled states and at the Fermi level can be too high.", "The f shell of La is empty in the free atom, so its count is mixed in from other states, and its weight in the filled states and at the Fermi level depends much on the projection."], "values": {"filled_shells": {"La 5d": {"electrons_per_atom": 2.0, "centre_eV": -1.86, "lower_mark_eV": -5.9, "upper_mark_eV": -0.3}, "La 4f": {"electrons_per_atom": 0.2, "centre_eV": -2.26, "lower_mark_eV": -5.5, "upper_mark_eV": -0.3}, "Ag 4d": {"electrons_per_atom": 9.7, "centre_eV": -5.17, "lower_mark_eV": -5.4, "upper_mark_eV": -5.0}, "Ge 4s": {"electrons_per_atom": 1.4, "centre_eV": -7.93, "lower_mark_eV": -8.2, "upper_mark_eV": -7.5}, "Ge 4p": {"electrons_per_atom": 3.1, "centre_eV": -1.79, "lower_mark_eV": -2.5, "upper_mark_eV": -0.9}, "O 2p": {"electrons_per_atom": 4.7, "centre_eV": -5.39, "lower_mark_eV": -6.1, "upper_mark_eV": -4.4}}, "states_at_the_fermi_level_per_eV_per_atom": 0.63, "mean_states_per_eV_per_atom_in_ranges_from_the_fermi_level": {"−1.5 to 0 eV": 0.62, "−0.3 to 0 eV": 0.41, "0 to 0.3 eV": 1.01, "0 to 1.5 eV": 1.75}, "shares_at_the_fermi_level_percent": {"La 5d": 77, "La 4f": 9, "Ge 4p": 3, "Ag 4d": 1, "the rest": 9}, "states_at_the_fermi_level_per_eV_per_atom_of_its_element": {"La 5d": 0.84, "La 4f": 0.1, "Ag 4d": 0.048, "Ge 4s": 0.009, "Ge 4p": 0.15, "O 2p": 0.021}}, "structure": {"cell": {"a": 6.938, "b": 15.97, "c": 6.929}, "sites": [["La", "4c", 0, 0.069, 0.25], ["La", "4c", 0, 0.4316, 0.25], ["La", "8d", 0.25, 0.25, 0], ["Ag", "4c", 0, 0.6173, 0.25], ["Ge", "4c", 0, 0.8816, 0.25], ["O", "4c", 0, 0.2545, 0.25]], "relaxed_in": "r²SCAN", "starting_structure": "a calculated one from the Alexandria database"}, "ground_state": {"method": "r²SCAN", "program": "our DFT code", "energy_above_hull_meV_per_atom": 74, "magnetic_order": "none"}, "notes_on_the_results": {"notes": ["Within 1.5 eV of the Fermi level the density of states, per eV and atom and averaged over about 0.1 eV, is highest (6.58) at the upper end of that range. Within 1.5 eV of the Fermi level it is lowest (0.39) at −0.20 eV."]}, "run_times": {"this_property": ["Our DFT code, r²SCAN single point with density of states (14 atoms, 180 k-points, 1,210-point k-mesh for the density of states): 1.8 min on 16 vCPUs (Intel Xeon)."]}}